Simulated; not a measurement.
{"title": "Diffusion of La through IrAl, by Al vacancies", "series": ["Guests in IrAl, on the Al site", "La in intermetallic compounds, on a host atom's site"], "method": "Plane-wave PAW DFT in our DFT code, in a neutral periodic cell of the ideal crystal, of fixed size, at 0 K, with no zero-point energy or spin–orbit coupling. The learned potential PET-OMat-S 1.0 proposed starting structures, and gives none of the values. r²SCAN relaxed them with quicker settings: a 2×2×2 k-mesh, a smearing of 0.2 eV, coarser grids, larger cores for a host's late metals, and plane waves that fade out around 390 eV. r²SCAN's energies are single points at those structures, on a 5×5×5 mesh (interpolated from a coarser one) with that cutoff at 570 eV and a search for lower electronic and magnetic states, and are extrapolated from a smearing of 0.1 eV to none. PBEsol, RPBE and optB86b-vdW gave single points on the coarse mesh, with spin only where r²SCAN has moments and with those structures stretched to each one's own lattice, and take r²SCAN's correction for the mesh.", "search": "The potential found 9 forms and tried 54 paths between them. r²SCAN then made 10 relaxations, screened the saddles that could matter by single points, and made 2 climbing-image elastic bands, from bent starts. No saddle's vibrations were calculated. The search allows one vacancy, within 5.4 Å of the guest, and at most one host atom on a wrong site, so it leaves out clusters of vacancies. This is diffusion through the perfect lattice, while in a real film grain boundaries are often much faster.", "definitions": "The migration barrier is the highest saddle of the lowest path found on which the guest can travel without end, over the defect's lowest form. The pair has to travel as a whole, so the vacancy must also get round the guest, or leave it and come back. A binding energy is positive where the two attract. The activation energies are the highest saddle over the lone guest on its site, with and without the cost of making the vacancy, and hold at low temperature while few guests are paired. But where a vacancy costs less than the binding energy, most guests on these sites are paired in equilibrium, so the one with equilibrium vacancies counts from the pair, and equals the migration barrier. Clusters aren't allowed for. A guest that prefers another sort of site has to pay that difference too. A removed host atom joins its own pure element (face-centred cubic Ir; face-centred cubic Al), so energies for different sites aren't for one equilibrium. A relaxation volume is by how much the defect would swell a free crystal, and directions are on the conventional cell's three axes.", "known_errors": "Against measurements, the main method's activation energies with equilibrium vacancies, taken at a pure element's chemical potential or midway between the two and not at these records' narrower limits, were 51% off on average (2.25 eV, and at worst 101% too high, for Mo in MoSi₂) for 10 cases in TiC, ZrC, NbC, NiAl, MoSi₂, TiSi₂, CoSi₂ and TiN, and 9 were too high. That misses our mark for the values. The other functionals erred alike. The cell's size and the search's limits explain a part. The rest, which wasn't tested, is probably that real samples are off stoichiometry, and diffuse by clusters of defects or along boundaries. So diffusion in a real film may be many decades faster. The barrier wasn't checked apart from the other terms. In tests, a final mesh 1.6 times as dense moved 9 barriers by 0.01 eV on average (0.4% of their size, and 0.03 eV at most), and 21 vacancies' formation energies by 0.03 eV on average (1.4% of their size, and 0.13 eV at most). Cells of twice the size moved 14 barriers by 0.09 eV on average (3.0% of their size, and 0.39 eV at most), and 12 vacancies' formation energies by 0.07 eV on average (2.3% of their size, and 0.29 eV at most). VASP in our DFT code's place moved 7 barriers by 0.01 eV on average (0.3% of their size, and 0.02 eV at most), and 4 vacancies' formation energies by 0.01 eV on average (0.3% of their size, and 0.02 eV at most). The search can miss a lower path or form. Of 53 routes that a test searched again, twice as hard and with other potentials, 4 ended with a saddle or a resting form over 0.1 eV lower, and 2 with one that much higher, by up to 23% of the barrier. Binding energies are less sure in proportion. The denser mesh moved 7 of them by 0.03 eV on average (9% of their size, and 0.06 eV at most), and the larger cells moved 10 by 0.04 eV (10%, and 0.14 eV at most).", "doubts": ["Some of these results are doubtful; see the notes after them."], "host": {"name": "IrAl", "structure": "CsCl type", "space_group": "Pm-3m (221)", "r²SCAN lattice constants, Å": [2.994, 2.994, 2.994], "r²SCAN bulk modulus, GPa": 250, "supercell": "108 sites, at least 12.7 Å from their images", "formation energy, eV per atom": {"r²SCAN": -1.04, "PBEsol": -0.93, "RPBE": -0.92, "optB86b-vdW": -0.93}, "r²SCAN mean Bader charges, e": {"Ir": -2.33, "Al": 2.33}}, "values": {"migration barrier, eV": {"r²SCAN": 2.24, "PBEsol": 2.16, "RPBE": 1.96, "optB86b-vdW": 1.97}, "vacancy's formation energy, eV": {"against pure Al": {"r²SCAN": 1.37, "PBEsol": 1.52, "RPBE": 1.24, "optB86b-vdW": 1.32}}, "binding energy of the lowest pair, eV": {"r²SCAN": 0.31, "PBEsol": 0.23, "RPBE": 0.23, "optB86b-vdW": 0.22}, "activation energy at a fixed concentration of vacancies, eV": {"r²SCAN": 1.93, "PBEsol": 1.92, "RPBE": 1.72, "optB86b-vdW": 1.75}, "r²SCAN binding energy of a pair 5.19 Å apart, partly with the quicker settings, eV": 0.04, "the path's highest hop that moves the guest": {"in which": "the guest moves 2.47 Å", "its top over the lowest pair, eV": {"r²SCAN": 0.33, "PBEsol": 0.42, "RPBE": 0.35, "optB86b-vdW": 0.35}}, "directions": "That barrier is for travel in all three dimensions.", "agreement": "r²SCAN, PBEsol, RPBE and optB86b-vdW put the migration barrier from 1.96 to 2.24 eV, a spread of 13% of r²SCAN's value."}, "rates": {"about": "Each is log₁₀ of a rate in s⁻¹, as ν exp(−E/kT) with that functional's energy. ν is 6.9 THz, the frequency in a sine-shaped well of the limiting hop's r²SCAN height, length and mass. That leaves out the entropy and the number of equivalent hops, which can add two or more decades, and an error of 0.1 eV is 0.75 decades at 400 °C.", "one pair's passages over the highest saddle": {"100 °C": {"r²SCAN": -17.4, "PBEsol": -16.3, "RPBE": -13.6, "optB86b-vdW": -13.8}, "400 °C": {"r²SCAN": -3.9, "PBEsol": -3.3, "RPBE": -1.8, "optB86b-vdW": -1.9}, "800 °C": {"r²SCAN": 2.3, "PBEsol": 2.7, "RPBE": 3.7, "optB86b-vdW": 3.6}}}, "the lowest form, in r²SCAN": {"form": "The guest is on a site of Al, 0.26 Å from its centre. Empty site: Al (2.7 Å from the guest).", "guest's nearest atoms' distances, Å": {"Ir": [2.69, 2.69, 2.69, 2.69, 2.85, 2.85, 2.85, 2.85], "Al": [3.07, 3.07, 3.07, 3.07, 3.24]}, "guest's Bader charge, e": 1.25, "guest's Bader volume, Å³": 15.7, "guest's moment, μB": 0.0, "relaxation volume, Å³": 13.3, "atoms around the guest (x y z from it, Å)": "Ir -1.31 1.66 1.66; Ir -1.31 -1.66 1.66; Ir -1.31 1.66 -1.66; Ir -1.31 -1.66 -1.66; Ir 1.80 -1.57 1.56; Ir 1.80 -1.57 -1.57; Ir 1.80 1.57 1.56; Ir 1.80 1.57 -1.57; Al 0.24 0.00 3.06; Al 0.24 0.00 -3.06; Al 0.24 3.06 0.00; Al 0.24 -3.06 0.00; Al 3.24 0.00 0.00"}, "the highest saddle, in r²SCAN": {"on a hop in which": "an atom of Al moves 2.88 Å", "that atom's nearest atoms' distances, Å": {"Ir": [2.34, 2.34, 2.34, 2.34]}, "guest's nearest atoms' distances, Å": {"Ir": [2.72, 2.72, 2.76, 2.76, 2.8, 2.8, 2.82, 2.82], "Al": [3.03, 3.07, 3.08, 3.1, 3.1, 3.15]}, "guest's Bader charge, e": 1.24, "guest's Bader volume, Å³": 15.4, "guest's moment, μB": 0.0, "relaxation volume, Å³": 20.0, "atoms around the guest (x y z from it, Å)": "Ir -1.44 1.63 -1.64; Ir -1.44 1.63 1.64; Ir -1.34 -1.58 -1.83; Ir -1.34 -1.58 1.83; Ir 1.70 -1.57 -1.58; Ir 1.70 -1.57 1.58; Ir 1.70 1.60 1.58; Ir 1.70 1.60 -1.58; Al 0.03 -3.03 0.00; Al 0.12 3.07 0.00; Al -2.77 -1.34 0.00; Al 0.14 0.04 3.10; Al 0.14 0.04 -3.10; Al 3.15 0.02 0.00"}, "path": {"about": "Energies here are r²SCAN's with the quicker settings, over form A, which is the lowest with the final ones. These hops can be repeated without end, and each round advances the guest by 2.12 Å along [1 1 0] on average.", "forms": {"A": {"energy, eV": 0.0, "form": "The guest is on a site of Al, 0.26 Å from its centre. Empty site: Al (2.7 Å from the guest)."}, "B": {"energy, eV": 0.37, "form": "The guest is on a site of Al, 0.02 Å from its centre. Empty site: Al (4.2 Å from the guest)."}}, "hops": [{"from": "A", "to": "B", "in which": "an atom of Al moves 2.88 Å", "top, eV": 2.23}, {"from": "B", "to": "A", "in which": "an atom of Al moves 2.88 Å", "top, eV": 2.23}, {"from": "A", "to": "A", "in which": "the guest moves 2.47 Å", "top, eV": 0.3}]}, "notes_on_the_results": {"doubts": ["In r²SCAN this ideal crystal would gain by forming vacancies at any chemical potentials, so a real one probably differs from it, and nothing is given for an equilibrium.", "A host atom's hop limits the path, and atoms can take wrong sites well under its top. Cycles with two host atoms on wrong sites weren't tried, so the barrier is an upper bound."]}, "run_times": ["r²SCAN relaxation of the perfect supercell, in our DFT code (108 atoms): 48 s on 16 vCPUs (AMD EPYC).", "r²SCAN single points at the full cutoff, on the fine mesh with a search for lower electronic states, and on the coarse mesh, in our DFT code, 6 runs (107 to 108 atoms): 36 to 45 s each on one H100.", "single points in PBEsol, RPBE, optB86b-vdW, in our DFT code, 4 runs (107 to 108 atoms): 10 to 27 s each on one H100.", "relaxations of a reference crystal or molecule in each functional, in our DFT code, 8 runs (1 to 4 atoms): 6 to 107 s each on 8 vCPUs (AMD EPYC, Intel Xeon).", "a search for forms and paths with the learned potential PET-OMat-S 1.0, which only proposes structures (107 atoms): 326 s on 8 vCPUs (Intel Xeon).", "a stretch of the search for the lowest path, which is many r²SCAN relaxations and elastic bands, in our DFT code (107 atoms): 69 s on one H100.", "a search for single sites' forms with the learned potential PET-OMat-S 1.0, which only proposes structures, 2 runs (107 to 108 atoms): 60 to 178 s each on 4 vCPUs (AMD EPYC, Intel Xeon).", "r²SCAN relaxations of one site, in our DFT code, 2 runs (107 to 108 atoms): 48 to 69 s each on 8 vCPUs (AMD EPYC, AMD EPYC 9755)."]}